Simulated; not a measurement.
{"formula": "MgAgSb", "space_group": "I-4c2", "property": "point defect", "of": {"defect": "Sn on Sb's site"}, "method": {"name": "r²SCAN supercell at one k-point, searched from several starting structures in PBEsol, corrected for its size, and set against HSE06's band edges", "program": "VASP 6.6.1, with our DFT code for the band edges and the permittivity, and pydefect 0.10.1 for the correction", "known_error": "Twenty-four acceptors' levels were 0.26 eV from measured ones on average, and mostly too deep; formation energies were 0.5 eV off for Schottky and Frenkel pairs, nearly all in halides, and a like calculation of neutral oxygen vacancies was 0.8 eV off."}, "notes": ["Charges from +1 to −1 were calculated, in a supercell of 96 atoms whose images lie 13.0 Å apart. There, at one mean-value k-point, away from Γ, VASP relaxed eight defect structures with PBEsol, and then, with r²SCAN, the best at each charge that the defect held. A relaxation stops, often at its first step in the second functional, once it is predicted to gain under 4 meV more in the first or 8 meV in the second, and that gain is counted. One that runs out of steps may have up to 50 meV left. The size correction (after Kumagai and Oba) uses a static permittivity of 31 to 32 by axis.", "Only the nearest neighbours are listed, so longer bonds may be left out."], "caution": "Some of these results are doubtful; see the notes after them.", "structure": {"cell": {"a": 9.221, "c": 12.653}, "sites": [["Mg", "16i", 0.0276, 0.2809, 0.1133], ["Ag", "4a", 0, 0, 0.25], ["Ag", "4b", 0, 0, 0], ["Ag", "8e", 0.2801, 0.2801, 0.25], ["Sb", "16i", 0.0267, 0.2661, 0.3832]], "relaxed_in": "r²SCAN", "starting_structure": "a measured one from the Crystallography Open Database"}, "values": {"host_band_gap_eV": 0.3, "stable_charges": [0, -1], "transition_levels": [{"charges": "0/-1", "above_valence_band_eV": 0.0, "below_conduction_band_eV": 0.29, "kind": "shallow acceptor"}], "formation_energy_with_fermi_level_at_valence_band_top_eV": {"0": 0.84, "-1": 0.84}, "formation_energy_with_fermi_level_in_mid_gap_eV": 0.7, "growth_for_these_energies": {"favours_the_defect": "most", "chemical_potentials_from_elements_at_0_K_eV": {"Sn": -0.04, "Sb": 0.0}, "in_equilibrium_with": ["the phases into which the crystal would decompose, in its place", "elemental Sb", "solid SnSb (structure by analogy)"]}}, "ground_state": {"method": "r²SCAN", "program": "our DFT code", "energy_above_hull_meV_per_atom": 23, "magnetic_order": "none"}, "notes_on_the_results": {"notes": ["Aligned by the mean electrostatic potential, HSE06's valence-band top lies 0.17 eV below r²SCAN's, and its conduction-band bottom 0.10 eV below r²SCAN's, whose gap is 0.22 eV with the supercell's settings. These values leave out spin–orbit coupling, which hardly changes the ground state's gap. Unless it is said below, a deep level stays put while those edges move, so its depth changes by that edge's shift.", "The level (0/−1) is shallow: no deeper state of its hole was found by a search that began in PBEsol, and a hydrogen-like model with a calculated band mass of 0.26 free-electron masses binds it by under 0.01 eV.", "At a charge of −1, it has 4 Ag at 2.84 to 2.96 Å and 5 Mg at 2.91 to 3.34 Å, where Sb had 4 Ag at 2.86 to 2.99 Å and 5 Mg at 2.96 to 3.42 Å.", "These energies put the crystal 23 meV per atom above its competing phases of other formulas, which is within the functional's error, so it is taken as level with them, which narrows the chemical potentials' range or fixes them.", "Another form of this crystal is 3 meV per atom lower, so this one may be unstable to a distortion that this supercell can't hold.", "The remaining notes are on the crystal's structure and ground state.", "In r²SCAN, a gap as narrow as this crystal's is often half the real one, or less."]}, "run_times": {"this_property": ["Our DFT code, r²SCAN single point (24 atoms, 16 k-points): 24 s on 4 vCPUs (Intel Xeon).", "Our DFT code, HSE06 single point with band energies, 3 runs (24 atoms, 3×3×3 k-mesh): from 3.2 min (bands at 4 k-points) to 5.4 min (bands at 10 k-points) on 32 vCPUs (Intel Xeon), summing to 14 min.", "Our DFT code, r²SCAN single point with band energies (24 atoms, 75 k-points, bands at 4 k-points): 71 s on 4 vCPUs (Intel Xeon).", "Our DFT code, r²SCAN DFPT Γ-point phonons, permittivity and Born charges with their ground state (24 atoms, 75 k-points, 8×8×8 k-mesh for the density and further k-points of its own for the field's response): 21 min on 16 vCPUs (Intel Xeon).", "pydefect, finite-size charge corrections, 7 runs: 2 s each on 4 vCPUs (AMD EPYC), summing to 14 s.", "Its runs, timed or not, include those on the perfect crystal, and any on an element, but not those behind its hull of competing phases."]}}